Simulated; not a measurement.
{"formula": "ZrFe4Cu", "space_group": "F-43m", "property": "electric field gradients and quadrupole couplings", "method": {"name": "r²SCAN", "program": "dft", "known_error": "In our tests on 74 crystals, none a known magnet or with a U, 83 quadrupole couplings lay typically 10% from the measured ones, but small ones can be far off, and in four salts with nearly degenerate d orbitals Fe's Mössbauer splittings were mostly 1.6 to 3 times too large."}, "notes": ["The gradients are for atoms at rest. Vzz is the tensor's principal value of largest size.", "The gradients are those of the magnetic state, whose order, uneven filling of the orbitals or slight distortion can give a site a gradient or an asymmetry that the structure's symmetry forbids. Where it makes a site's atoms differ, the largest is given.", "The remaining notes are on the crystal's structure and ground state.", "r²SCAN puts the magnetic metals Cr, Fe and Co too low in energy beside many of their compounds, so one that has been made can seem unstable, most of all where that element is among its competing phases.", "r²SCAN can give a metal moments that are too large, or that the real one lacks, and can choose the wrong order."], "values": {"sites": {"Zr": {"Vzz_1e21_V_per_m2": 0.0}, "Fe": {"Vzz_1e21_V_per_m2": -7.1, "asymmetry": 0.0, "Vzz_axis": "along ⟨111⟩"}, "Cu": {"Vzz_1e21_V_per_m2": 0.0}}}, "structure": {"cell": {"a": 6.885}, "sites": [["Zr", "4a", 0, 0, 0], ["Fe", "16e", 0.6256, 0.6256, 0.6256], ["Cu", "4c", 0.25, 0.25, 0.25]], "relaxed_in": "r²SCAN", "starting_structure": "a calculated one from the Alexandria database"}, "ground_state": {"method": "r²SCAN", "program": "dft", "energy_above_hull_meV_per_atom": 128, "magnetic_order": "ferrimagnetic"}, "notes_on_the_results": {"notes": ["Among the atoms of Fe, Vzz lies along 4 different directions.", "By Löwdin's projections, Fe's d orbitals hold 6.79 electrons, and dxy + dx²−y² − (dxz + dyz)/2 − dz² is −0.08, with z along the axis of Vzz. These counts move charge from anions to cations, so they compare only between sites with like neighbours, and to about 0.03 electron. A positive imbalance makes Vzz more positive, but uneven p orbitals, which aren't counted, often outweigh it."]}, "run_times": {"this_property": ["r²SCAN single point with electric field gradients (6 atoms, 17×17×17 k-mesh, spin-polarised): 40 s on 16 vCPUs (AMD EPYC).", "r²SCAN single point with electric field gradients (6 atoms, 13×13×13 k-mesh, spin-polarised): 82 s on 4 vCPUs (AMD EPYC).", "r²SCAN single point (6 atoms, 10×10×10 k-mesh, spin-polarised): 51 s on 4 vCPUs (AMD EPYC).", "Together these used 20 vCPU-minutes."]}}